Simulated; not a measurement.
{"formula": "Ba6SbTe2I3", "space_group": "C2/m", "property": "Mössbauer parameters", "of": {"nucleus": "121Sb"}, "method": {"name": "r²SCAN+rVV10", "program": "dft", "known_error": "In our tests its isomer shifts missed 16 measured ones by 0.5 mm/s on average, and its quadrupole couplings missed 83 measured ones of various elements, three of them Sb's, by 10% in the median."}, "notes": ["The parameters are for atoms at rest. Velocities are for the γ ray of 37.13 keV. The coupling is eQVzz, for the ground level's tabulated quadrupole moment Q of −543 mb (Stone, IAEA, INDC(NDS)-0833, 2021).", "The isomer shift is against InSb, from the density at the nucleus by a straight line that is fitted to the measured shifts of 16 sites. In our tests that line put InSb itself at +0.47 mm/s, and not at zero. How well it ranks similar crystals hasn't been tested.", "Spin–orbit coupling is left out, which can move the gradients at and beside Sb, Te and I. In our tests it moved some heavy elements' by next to nothing, and Bi's in Bi₂Se₃ by over half."], "values": {"sites": {"Sb": {"isomer_shift_mm_per_s": 1.14, "quadrupole_coupling_mm_per_s": -1.36, "Vzz_1e21_V_per_m2": 3.1, "asymmetry": 0.07, "Vzz_axis": "at 58° to its shortest bond (to Ba)"}}}, "structure": {"cell": {"a": 8.621, "b": 14.928, "c": 8.528, "beta": 109.73}, "sites": [["Ba", "4i", 0.2512, 0, 0.7683], ["Ba", "8j", 0.2409, 0.1642, 0.2303], ["Sb", "2a", 0, 0, 0], ["Te", "4g", 0, 0.3335, 0], ["I", "2d", 0, 0.5, 0.5], ["I", "4h", 0, 0.1684, 0.5]], "relaxed_in": "r²SCAN+rVV10", "starting_structure": "a calculated one from the Alexandria database"}, "ground_state": {"method": "r²SCAN+rVV10", "program": "dft", "energy_above_hull_meV_per_atom": 0, "magnetic_order": "none"}, "notes_on_the_results": {"notes": ["By Löwdin's projections, Sb's valence shell holds 1.50 s and 3.99 p electrons, of which the p orbital along the axis of Vzz holds 1.33 electrons, and the two across it 1.33 each on average. These counts move charge from anions to cations, so they compare only between sites with like neighbours, and to about 0.03 electron. In our tests an imbalance of under 0.2 electron followed the gradient poorly. In a few test crystals an s electron was worth about −19 mm/s of shift, and a p electron +1."]}, "run_times": {"this_property": ["r²SCAN+rVV10 single point with electric field gradients, 2 runs (12 atoms): 45 s (448 k-points) and 45 s (192 k-points) on 16 vCPUs (Intel Xeon).", "r²SCAN+rVV10 single point (12 atoms, 192 k-points): 44 s on 16 vCPUs (Intel Xeon).", "Together these used 36 vCPU-minutes."]}}